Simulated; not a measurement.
{"formula": "Si", "space_group": "Pm-3n", "property": "relaxed structure and formation energy", "method": {"name": "r²SCAN", "program": "dft", "known_error": "On elements in our tests, it missed measured volumes by 1.5% on average. Its competing phases and elements may have used one too. Put on one zero, their energies agreed within 0.13 meV per atom in nine of ten, but about one magnetic run in fifty ended in another state."}, "notes": ["A learned potential took the relaxation's first steps, and DFT finished it. No distortion of lower symmetry was looked for, except any that an order of spins or orbitals brings, so the crystal may be unstable against one.", "The hull is built from a list of measured and predicted phases of these elements, in the same method. Most of those were relaxed by a learned potential and then loosely by DFT, which in a few left the potential's cell as it was.", "A label such as Si1 counts that element's sites, in the structure's order.", "The formation energy is relative to diamond Si.", "The gap in r²SCAN is typically 20 to 30% too narrow, by our tests."], "values": {"formation_energy_eV_per_atom": 0.093, "energy_above_hull_meV_per_atom": 93, "cohesive_energy_eV_per_atom": 4.58, "band_gap_eV": 1.42, "gap_is_direct": true, "least_direct_gap_eV": 1.42, "density_g_per_cm3": 2.03, "volume_Å3_per_atom": 22.99, "magnetic_order": "none", "dimensions_of_bonding": 3, "is_polar": false, "nearest_neighbours_Å": {"Si–Si": 2.34}, "neighbours": {"Si1": "4 Si at 2.38 Å [tetrahedron]", "Si2": "4 Si (1 at 2.34 and 3 at 2.36 Å) [tetrahedron]", "Si3": "4 Si (2 at 2.36, 1 at 2.38 and 1 at 2.39 Å) [tetrahedron, angles 105 to 125°]"}}, "measured": ["Measured on Si (diamond cubic, Fd-3m): band gap 1.12 eV (300 K, absorptance spectroscopy with Tauc analysis).", "Measured on Si (Fd-3m): band gap 1.11 eV (indirect).", "Measured on Si (phase not stated): band gap 1.12 eV (indirect, intrinsic).", "Measured on Si (Fd-3m): cohesive energy 446 kJ/mol (0 K).", "Measured on Si (phase not stated): cohesive energy 4.68 eV per atom (sublimation enthalpy).", "Measured on Si (diamond type, Fd-3m): cohesive energy 4.68 eV per atom (Born-Haber cycle).", "Measured on Si (Fd-3m): density 2329 kg/m³, or 2.329 g/cm³ (293 K).", "Measured on Si (amorphous): density 2.32 g/cm³ (300 K).", "Measured on Si (Fd-3m): smallest direct gap 3.5 eV (298 K, at zone centre).", "Measured on Si (diamond, Fd-3m): smallest direct gap 3.35 eV (0 K, at zone centre).", "Measured on Si (phase not stated): smallest direct gap 3.4 eV (4.2 K, at the Γ point).", "Measured on Si (Fd-3m): volume 20.02 Å³/atom (298 K, diffraction).", "Measured on Si (Fd-3m): volume 20.02 Å³/atom (diffraction)."], "structure": {"cell": {"a": 10.188}, "sites": [["Si", "6c", 0.25, 0, 0.5], ["Si", "16i", 0.1837, 0.1837, 0.1837], ["Si", "24k", 0, 0.3079, 0.1172]], "relaxed_in": "r²SCAN", "before_relaxation": {"source": "a calculated one from the Alexandria database", "space_group": "Pm-3n", "cell": {"a": 10.224}, "sites": [["Si", "6c", 0.25, 0, 0.5], ["Si", "16i", 0.1836, 0.1836, 0.1836], ["Si", "24k", 0, 0.3079, 0.1172]]}}, "notes_on_the_results": {"notes": ["Another structure of this formula, a measured one (COD 4104917) in space group Fd-3m, lies 93 meV per atom below the crystal. That structure has a formation energy of 0.000 eV per atom and 20.2 Å³ per atom, and is listed with 2 atoms in its primitive cell. On its own mesh of k-points, that structure's gap is 0.8 eV in r²SCAN (a full calculation, which looks between those k-points, may find it up to 1 eV narrower, or closed).", "No moments survive from a start with parallel spins.", "The band gap is direct, at a point near k = (0.3, 0, 0). Here k is in the reciprocal axes of the conventional cell."]}, "run_times": {"relaxation_and_ground_state": ["The learned potential PET-MAD, first guess at the structure, which DFT may not use (46 atoms): 20 s on 4 vCPUs (Intel Xeon).", "r²SCAN single point, 2 runs (46 atoms): 10 s (54 k-points) and 13 s (3×3×3 k-mesh, spin-polarised) on 16 vCPUs (AMD EPYC).", "r²SCAN relaxation (46 atoms, 3×3×3 k-mesh, 3 steps): 15 s on 16 vCPUs (AMD EPYC).", "r²SCAN single point with band energies, 3 runs (46 atoms, 3×3×3 k-mesh): from 13 s to 18 s (both of those: bands at 17 k-points) on 16 vCPUs (AMD EPYC), summing to 44 s.", "Together these used 23 vCPU-minutes."]}}